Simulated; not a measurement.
{"defect": "a vacancy of O", "place": "2.3 Å into the ZnO from interface 1, ZnO(11-20) under amorphous Al₂O₃", "stack": "amorphous Al₂O₃ on ZnO(11-20)", "series": ["the O vacancy in a stack of amorphous Al₂O₃ on ZnO(11-20), by its depth at interface 1, ZnO(11-20) under amorphous Al₂O₃"], "model": "The clean cell has 253 atoms and is 11.2 × 10.4 Å in the plane. It repeats 13 Å of ZnO and 12 Å of amorphous Al₂O₃, with no vacuum. The periodic stack has 13 Å of ZnO(11-20), at its own lattice, and 12 Å of amorphous Al₂O₃, with two abrupt interfaces and no hydrogen. The glass was melted and quenched between the crystal's faces, with springs to keep the crystal whole, on the learned potential NEP89, and then annealed on the learned potential PET-MAD, while a restraint kept the layers from polarising along the normal. This one was chosen from 8 that r²SCAN relaxed, by their energies, gaps, built-in fields and odd coordinations. r²SCAN aged it by keeping whichever of 210 local disturbances lowered it without ordering the glass further, and relaxed its atoms and its period. One that lowered it by 0.3 eV, at rough settings, wasn't kept. It is one model of many possible local structures. The disorder of so small a cell leaves a built-in field of about 0.7 V/nm in the film, in HSE06, which shifts its levels with depth.", "method": "Plane-wave PAW DFT in our DFT code, with waves that fade out about a cutoff of 510 eV and end at 561, the one k-point (¼, ¼, ¼) and 0.01 eV of Gaussian smearing. The meta-GGA r²SCAN and the screened hybrid HSE06 each relaxed all the atoms, at a fixed lattice. The learned potential PET-MAD, which knows no charge, relaxed 58 starts near this site and proposed 26 forms. Rough neutral single points, and then the relaxed states' orbitals, suggested which charges could be stable with the Fermi level between about 0.0 and 2.8 eV on HSE06's scale below. No charge past ±4 was tried, nor past ±2 in a cell that differs from the clean one only by an O atom or an added H. r²SCAN relaxed the likeliest forms, and some that were built by rule, with the charge +2, +1 or 0. In each charge that it held, it also relaxed any new form among the lowest two that another learned potential found from those forms and 32 or more distortions. That search had two rounds, whose starts and forms are counted together, repeats included. The second had more and other distortions, and handed up to twice as many forms to r²SCAN. HSE06 relaxed the lowest of them and further starts, with the charge +2, +1 or 0. Each charge's lowest state was then solved again, in every functional, with a free spin and a search for lower electronic states. A charge counts only if it stays at the defect. Its periodic images are removed by this study's own solution of Komsa and Pasquarello's model, with a Gaussian charge and a fitted dipole between layers of calculated permittivity, lined up at the far atoms. As a check, HSE06 relaxed each state again in a cell of twice the area, without that search. A layer's band edges are calculated apart, in the same functional on a k-mesh, and lined up by the potential at its inner atoms. They are the bulk material's, and lack a thin layer's confinement, though a monolayer's are those of the lone sheet. A crystal's have r²SCAN's shift from spin–orbit coupling, which nothing else has, and a glass's lie in the tails of its bands. No energy has vibrations or temperature.", "known_errors": "Against 10 measured levels of dangling bonds at Si and SiC under SiO₂, HSE06 was 0.58 eV off on average (28% of the gap). That failed our check, as it did no better between like cases than predicting no change. On Si its +1/0 levels were on average 0.31 eV too low (28%), and its 0/−1 levels 0.13 eV too high (12%). On SiC those of a C adatom over a second-layer C, which may not be the measured centre, were 2.01 eV too high (62%). Against 46 measured levels of main-group defects in bulk crystals, placed in the middle of such stacks' channels, HSE06 gave a value for 43, and was 0.13 eV off on average (7% of the gap). That missed our marks, but beat predicting no change between like cases. Against 24 measured levels of transition metals placed likewise, HSE06 was 0.18 eV off on average (13% of the gap). That passed our check. Against 9 measured levels in insulators, which are less surely assigned, HSE06 gave a value for 7, and was 0.54 eV off on average (8% of the insulator's calculated gap), mostly too low. That missed our marks, but beat predicting no change between like cases. Against 36 measured valence offsets at insulators, HSE06 was 0.73 eV off on average (36% of their size), mostly too low. That missed our marks, but beat predicting no change between like cases. HSE06's isotropic hyperfine couplings were a median of 22% from 9 measured ones. That missed our marks, but beat predicting no change between like cases. This stack's HSE06 barrier for holes from ZnO into amorphous Al₂O₃, as a mean over its interfaces, is 0.93 eV (85%) under the median of 2 laboratories' measurements. A 4×4 k-mesh moved r²SCAN's formation energies of seven defects by up to 0.03 eV (about 1%) in a stack on Si that is 12 Å wide, and a Si vacancy's by 0.18 eV (about 5%) in one of 11 Å. The search for forms had one round unless the method says two, and it can miss a lower one, above all in a glass. After one round, a harder search put some charge over 0.1 eV lower in r²SCAN in 18 of 70 random defects, by 0.55 eV on average (19% of those formation energies) and up to 1.3. After two, a third round did so in 8 of 50 others, by 0.47 eV on average (23% of those formation energies) and up to 1.0. A state with fewer than two unpaired electrons had our DFT code's light search for lower electronic states, and its standard one lowered none of 180 such states. In 139 defects, VASP's r²SCAN levels on the same structures differed by 0.02 eV on average (0.8% of the first layer's HSE06 gap).", "notes": ["In HSE06 the valence band of amorphous Al₂O₃ reaches into the gap of ZnO, to 0.26 eV, so a level or a Fermi level under that lies in that band."], "conventions": "Edges, levels and orbitals count from each functional's own valence edge of ZnO, where that layer comes nearest to the defect. A formation energy has the Fermi level there, and exchanges atoms with O₂ molecules. Atoms keep their numbers in the clean stack. The near atoms' places count from the defect's centre, with z across the layers. Each is at its periodic image nearest that, so a bond may cross the cell's edge. An IAO charge is an atom's charge in our DFT code's intrinsic atomic orbitals. A distortion includes any shift of whole layers against each other, which so small a cell can exaggerate.", "the_site_in_the_clean_stack_in_HSE06": {"atoms": [{"atom": "O110", "bonds_angstrom": ["Zn 1.960", "Zn 1.969", "Zn 1.972", "Zn 1.992"], "bond_angles_degrees": [103.2, 105.1, 106.7, 112.1, 112.6, 116.1], "iao_charge": -1.44}], "distances_between_its_neighbours_angstrom": [3.1, 3.15, 3.16, 3.27, 3.28, 3.34]}, "band_edges_eV": {"HSE06": {"ZnO": {"valence": 0.0, "conduction": 2.52}, "amorphous Al₂O₃": {"valence": 0.26, "conduction": 5.7}}, "HISS": {"ZnO": {"valence": 0.0, "conduction": 3.44}, "amorphous Al₂O₃": {"valence": 0.17, "conduction": 6.68}}, "TASK": {"ZnO": {"valence": 0.0, "conduction": 2.21}, "amorphous Al₂O₃": {"valence": 0.05, "conduction": 6.17}}, "r²SCAN": {"ZnO": {"valence": 0.0, "conduction": 1.24}, "amorphous Al₂O₃": {"valence": 0.14, "conduction": 4.51}}, "G₀W₀ from HSE06, in the bulk crystal, on HSE06's scale, with no like correction to the defect's levels": {"known_error": "G₀W₀'s edges aren't shown to be better than the hybrids'. It has no vertex terms or vibrations, its gap of Si is 1.41 eV, or 26% over the 1.12 measured at room temperature, and a start from r²SCAN made seven crystals' gaps 6 to 15% narrower.", "ZnO": {"valence": -1.18, "conduction": 2.63}}}, "lowest held charges as the Fermi level rises through the gap of ZnO": {"HSE06": ["+2", "0"], "HISS": ["+2", "0"], "TASK": ["+2", "0"], "r²SCAN": ["+2", "0"]}, "charge_transition_levels": [{"charges": "+2/+1", "eV": {"HSE06": 2.49, "HISS": 3.1, "TASK": 1.51, "r²SCAN": 1.48}, "against ZnO": {"in the gap": ["HSE06", "HISS", "TASK"], "over the conduction edge": ["r²SCAN"]}, "in_HSE06": {"both_charges_can_be_the_lowest": false, "mass_weighted_distortion_angstrom_root_u": 7.6, "note": "The two charges differ in their bonds, so the distortion and any relaxation energy include that rebonding, which may have a barrier.", "from the edges of ZnO, eV": {"over_valence": 2.49, "under_conduction": 0.03}, "from the edges of amorphous Al₂O₃, eV": {"over_valence": 2.24, "under_conduction": 3.2}, "at the fixed atoms of charge +1": {"vertical_level_eV": 1.09, "relaxation_energy_eV": 1.41}, "eV in a cell of twice the area": 2.5}}, {"charges": "+2/0", "eV": {"HSE06": 2.23, "HISS": 2.85, "TASK": 1.18, "r²SCAN": 1.23}, "against ZnO": {"in the gap": ["HSE06", "HISS", "TASK", "r²SCAN"]}, "in_HSE06": {"both_charges_can_be_the_lowest": true, "mass_weighted_distortion_angstrom_root_u": 14.0, "note": "The two charges differ in their bonds, so the distortion and any relaxation energy include that rebonding, which may have a barrier.", "from the edges of ZnO, eV": {"over_valence": 2.23, "under_conduction": 0.3}, "from the edges of amorphous Al₂O₃, eV": {"over_valence": 1.97, "under_conduction": 3.47}, "eV in a cell of twice the area": 2.22}}, {"charges": "+1/0", "eV": {"HSE06": 1.96, "HISS": 2.61, "TASK": 0.86, "r²SCAN": 0.98}, "against ZnO": {"in the gap": ["HSE06", "HISS", "TASK", "r²SCAN"]}, "in_HSE06": {"both_charges_can_be_the_lowest": false, "mass_weighted_distortion_angstrom_root_u": 10.8, "note": "The two charges differ in their bonds, so the distortion and any relaxation energy include that rebonding, which may have a barrier.", "from the edges of ZnO, eV": {"over_valence": 1.96, "under_conduction": 0.56}, "from the edges of amorphous Al₂O₃, eV": {"over_valence": 1.7, "under_conduction": 3.73}, "at the fixed atoms of charge +1": {"vertical_level_eV": 3.03, "relaxation_energy_eV": 1.06}, "at the fixed atoms of charge 0": {"vertical_level_eV": 0.24, "relaxation_energy_eV": 1.72}, "eV in a cell of twice the area": 1.94}}], "U = E(q+1) + E(q−1) − 2E(q), in eV, by q": {"+1": {"HSE06": -0.53, "HISS": -0.49, "TASK": -0.65, "r²SCAN": -0.5}}, "charge_states": [{"charge": "+2", "formation_energy_eV": {"HSE06": -0.45, "HISS": -1.2, "r²SCAN": 1.71}, "in_HSE06": {"net_spin_moment_mu_B": 0, "atoms": [{"atom": "Zn47", "bonds_angstrom": {"O83": 1.875, "O66": 1.892, "O87": 1.91}, "bond_angles_degrees": [113.7, 119.1, 120.3], "iao_charge": 1.43, "iao_charge_in_the_clean_stack": 1.45}, {"atom": "Zn52", "bonds_angstrom": {"O96": 1.901, "O105": 1.928, "O203": 1.955}, "bond_angles_degrees": [113.1, 117.5, 124.7], "iao_charge": 1.44, "iao_charge_in_the_clean_stack": 1.46}, {"atom": "Zn53", "bonds_angstrom": {"O81": 1.907, "O196": 1.915, "O99": 1.928}, "bond_angles_degrees": [106.5, 123.6, 123.8], "iao_charge": 1.43, "iao_charge_in_the_clean_stack": 1.45}, {"atom": "Zn61", "bonds_angstrom": {"O250": 1.857, "O194": 1.952, "O252": 2.053, "O206": 2.065}, "bond_angles_degrees": [97.4, 104.7, 108.3, 111.3, 116.3, 116.8], "iao_charge": 1.5, "iao_charge_in_the_clean_stack": 1.5}, {"atom": "Al140", "bonds_angstrom": {"O243": 1.744, "O234": 1.745, "O123": 1.764, "O220": 1.772}, "bond_angles_degrees": [88.5, 97.3, 104.2, 115.5, 115.6, 124.5], "iao_charge": 1.37, "iao_charge_in_the_clean_stack": 1.33}, {"atom": "O215", "bonds_angstrom": {"Al167": 1.766, "Al148": 1.785, "Al178": 2.019}, "bond_angles_degrees": [92.6, 93.0, 140.2], "iao_charge": -0.91, "iao_charge_in_the_clean_stack": -0.91}, {"atom": "Al150", "bonds_angstrom": {"O241": 1.758, "O206": 1.764, "O128": 1.772, "O224": 1.826}, "bond_angles_degrees": [99.9, 101.3, 105.3, 106.6, 117.4, 124.0], "iao_charge": 1.28, "iao_charge_in_the_clean_stack": 1.22}, {"atom": "O250", "bonds_angstrom": {"Zn61": 1.857, "Zn60": 1.912, "Zn55": 1.919}, "bond_angles_degrees": [108.7, 113.8, 124.0], "iao_charge": -1.41, "iao_charge_in_the_clean_stack": -1.24}], "distances_across_the_defect_angstrom": {"Zn52–Zn61": 3.72, "Zn52–Zn53": 3.85, "Zn53–Zn61": 3.95, "Zn47–Zn52": 3.97, "Zn47–Zn61": 4.11, "Zn47–Zn53": 4.13}, "new_bonds_angstrom": {"Zn61–O206": 2.06, "Al150–O224": 1.83, "Al178–O215": 2.02}, "broken_bonds_angstrom": {"Al140–O215": 2.76, "Al150–O250": 3.46, "Al176–O207": 2.47}, "largest_move_of_a_host_atom_angstrom": {"within 5 Å": 0.8, "beyond": 0.82}, "included_correction_for_periodic_images_eV": 0.28, "near_atoms_angstrom": {"Zn53": [2.24, 0.69, 0.29], "Zn52": [-0.11, -2.36, 0.22], "Zn47": [-1.27, 0.8, -1.88], "O250": [-2.33, -0.26, 1.0], "Zn61": [-1.2, 0.58, 2.22], "O194": [0.38, -0.42, 2.78], "O81": [2.7, 0.05, -1.45], "O96": [-0.99, -2.52, -1.45], "O105": [1.8, -2.57, 0.09], "O99": [1.84, 2.56, 0.09], "O66": [-0.08, 0.07, -3.16], "O252": [-0.92, 2.55, 1.74], "O87": [-0.99, 2.66, -1.55], "Zn51": [-0.04, 3.24, 0.06], "O83": [-2.98, 0.06, -1.7], "O196": [2.88, -0.1, 1.91], "O203": [-0.94, -2.7, 1.96], "Zn55": [-3.74, 0.64, 0.06], "Zn60": [-2.83, -1.97, 1.7], "O206": [-2.22, 0.48, 4.02], "Al150": [-3.94, 0.82, 3.87], "O241": [-4.08, 2.4, 3.1], "O128": [-4.9, -0.27, 2.86], "Al178": [1.11, -2.04, 6.12], "Al148": [-1.42, -3.16, 6.11], "O224": [-5.07, 1.02, 5.29], "O220": [-0.45, 3.33, 6.95], "O243": [-0.82, -4.85, 6.04], "O215": [-0.3, -2.69, 7.41], "Al167": [0.01, -1.36, 8.53], "Al140": [-0.21, 4.98, 7.56], "O234": [1.51, 5.1, 7.78], "O123": [-1.39, 4.9, 8.88]}}, "change of HSE06's formation energy in a cell of twice the area, eV": 0.02, "higher_forms_without_the_electronic_search": {"r²SCAN": [{"eV_higher": 0.31, "net_spin_moment_mu_B": 0, "new_bonds_angstrom": {"Zn52–O250": 2.26, "Zn53–O105": 2.1, "Zn61–O206": 2.04, "Al150–O224": 1.82, "Al178–O215": 2.03}, "broken_bonds_angstrom": {"Zn54–O105": 3.42, "Al140–O215": 2.76, "Al150–O250": 3.75, "Al176–O207": 2.52}}, {"eV_higher": 0.42, "net_spin_moment_mu_B": 0, "new_bonds_angstrom": {"Zn61–O206": 2.09, "Al178–O215": 2.0}, "broken_bonds_angstrom": {"Al140–O215": 2.73}}, {"eV_higher": 0.5, "net_spin_moment_mu_B": 0, "new_bonds_angstrom": {"Zn61–O206": 2.09}}]}}, {"charge": "+1", "formation_energy_eV": {"HSE06": 2.05, "HISS": 1.9, "r²SCAN": 3.19}, "in_HSE06": {"net_spin_moment_mu_B": 1, "atoms": [{"atom": "Zn47", "bonds_angstrom": {"O83": 1.922, "O66": 1.937, "O87": 1.95}, "bond_angles_degrees": [108.5, 110.9, 111.8], "iao_charge": 1.31, "iao_charge_in_the_clean_stack": 1.45}, {"atom": "Zn52", "bonds_angstrom": {"O96": 1.949, "O105": 1.988, "O203": 2.069}, "bond_angles_degrees": [107.8, 108.4, 113.7], "iao_charge": 1.26, "iao_charge_in_the_clean_stack": 1.46}, {"atom": "Zn53", "bonds_angstrom": {"O81": 1.958, "O99": 1.98, "O196": 2.015}, "bond_angles_degrees": [102.5, 111.6, 114.7], "iao_charge": 1.23, "iao_charge_in_the_clean_stack": 1.45}, {"atom": "Zn61", "bonds_angstrom": {"O250": 1.855, "O194": 1.955, "O252": 2.036, "O206": 2.102}, "bond_angles_degrees": [96.4, 102.6, 106.7, 112.8, 117.1, 117.8], "iao_charge": 1.48, "iao_charge_in_the_clean_stack": 1.5}, {"atom": "Al150", "bonds_angstrom": {"O241": 1.755, "O206": 1.77, "O128": 1.772, "O224": 1.835}, "bond_angles_degrees": [100.4, 102.4, 104.4, 107.0, 117.8, 122.5], "iao_charge": 1.28, "iao_charge_in_the_clean_stack": 1.22}, {"atom": "O250", "bonds_angstrom": {"Zn61": 1.855, "Zn60": 1.906, "Zn55": 1.917}, "bond_angles_degrees": [110.8, 115.3, 124.6], "iao_charge": -1.41, "iao_charge_in_the_clean_stack": -1.24}, {"atom": "Al176", "bonds_angstrom": {"O218": 1.739, "O241": 1.75, "O240": 1.765, "O238": 1.8}, "bond_angles_degrees": [90.9, 97.8, 103.2, 105.0, 116.8, 143.9], "iao_charge": 1.24, "iao_charge_in_the_clean_stack": 1.25}, {"atom": "O207", "bonds_angstrom": {"Al170": 1.76, "Al142": 1.856, "Al175": 1.871}, "bond_angles_degrees": [94.4, 97.6, 164.8], "iao_charge": -0.9, "iao_charge_in_the_clean_stack": -0.88}], "distances_across_the_defect_angstrom": {"Zn52–Zn53": 3.15, "Zn47–Zn52": 3.31, "Zn52–Zn61": 3.44, "Zn47–Zn53": 3.46, "Zn53–Zn61": 3.66, "Zn47–Zn61": 3.83}, "new_bonds_angstrom": {"Zn61–O206": 2.1, "Al150–O224": 1.83}, "broken_bonds_angstrom": {"Al150–O250": 3.43, "Al176–O207": 2.71}, "largest_move_of_a_host_atom_angstrom": {"within 5 Å": 0.75, "beyond": 0.84}, "hirshfeld_spins": {"Zn53": 0.21, "Zn52": 0.18, "Zn47": 0.14, "O81": 0.04}, "hyperfine_couplings_MHz": [{"atom": "Zn53", "isotope": "Zn-67", "isotropic": 201.1, "principal_values": [192.7, 193.4, 217.2]}, {"atom": "Zn52", "isotope": "Zn-67", "isotropic": 171.7, "principal_values": [164.7, 164.8, 185.4]}, {"atom": "Zn47", "isotope": "Zn-67", "isotropic": 81.7, "principal_values": [76.4, 76.8, 91.8]}, {"atom": "O105", "isotope": "O-17", "isotropic": -42.7, "principal_values": [-54.1, -37.1, -37.0]}], "localised_orbitals": [{"eV": 1.54, "spin": "up", "filling": 1.0, "share_on_the_near_atoms": 0.85, "largest_shares": {"Zn53": 0.2, "Zn52": 0.17, "Zn47": 0.13, "O250": 0.05}}, {"eV": 2.78, "spin": "down", "filling": 0.0, "share_on_the_near_atoms": 0.62, "largest_shares": {"Zn53": 0.13, "Zn52": 0.12, "Zn47": 0.1, "O81": 0.03}}, {"eV": 5.19, "spin": "up", "filling": 0.0, "share_on_the_near_atoms": 0.42, "largest_shares": {"Zn53": 0.09, "Zn52": 0.08, "O99": 0.04, "Zn47": 0.03}}], "included_correction_for_periodic_images_eV": 0.05, "near_atoms_angstrom": {"Zn52": [-0.06, -1.94, 0.18], "Zn53": [1.87, 0.54, 0.2], "Zn47": [-1.07, 0.65, -1.61], "Zn61": [-1.19, 0.59, 2.22], "O250": [-2.36, -0.25, 1.04], "O194": [0.38, -0.41, 2.82], "O96": [-0.98, -2.52, -1.44], "O99": [1.81, 2.52, 0.07], "O81": [2.73, 0.03, -1.48], "O66": [-0.07, 0.06, -3.16], "O105": [1.81, -2.59, 0.11], "O87": [-0.99, 2.6, -1.54], "Zn51": [-0.05, 3.21, 0.06], "O252": [-0.93, 2.57, 1.78], "O83": [-2.9, 0.05, -1.67], "O196": [2.84, -0.06, 1.86], "O203": [-0.91, -2.67, 1.92], "Zn55": [-3.74, 0.64, 0.05], "Zn60": [-2.8, -1.99, 1.67], "O206": [-2.23, 0.51, 4.04], "Al150": [-3.96, 0.85, 3.87], "O238": [4.73, 2.55, 1.66], "O241": [-4.1, 2.42, 3.09], "O128": [-4.92, -0.23, 2.85], "O218": [4.16, 3.61, 4.04], "Al176": [5.57, 3.25, 3.08], "O224": [-5.08, 1.03, 5.31], "O240": [-5.23, 4.97, 2.99], "Al142": [-4.51, 2.32, 6.61], "Al175": [4.82, 5.08, 5.02], "O207": [-5.24, 3.77, 5.72], "Al170": [-3.9, 4.89, 5.97]}}, "change of HSE06's formation energy in a cell of twice the area, eV": 0.02, "higher_forms_without_the_electronic_search": {"r²SCAN": [{"eV_higher": 0.04, "net_spin_moment_mu_B": 1, "new_bonds_angstrom": {"Zn61–O206": 2.1, "Al150–O224": 1.84, "Al178–O215": 2.06}, "broken_bonds_angstrom": {"Al140–O215": 2.74, "Al150–O250": 3.41, "Al176–O207": 2.66}}, {"eV_higher": 0.33, "net_spin_moment_mu_B": 1, "new_bonds_angstrom": {"Zn61–O206": 2.17}}]}}, {"charge": "0", "formation_energy_eV": {"HSE06": 4.01, "HISS": 4.51, "r²SCAN": 4.16}, "in_HSE06": {"net_spin_moment_mu_B": 0, "atoms": [{"atom": "Zn47", "bonds_angstrom": {"O66": 1.986, "O83": 1.994, "O87": 2.003, "Zn61": 2.822}, "bond_angles_degrees": [95.8, 97.0, 102.1, 103.7, 104.8, 147.5], "iao_charge": 1.15, "iao_charge_in_the_clean_stack": 1.45}, {"atom": "Zn52", "bonds_angstrom": {"O96": 1.971, "O105": 1.981, "O203": 2.17, "Zn61": 2.747}, "bond_angles_degrees": [77.7, 105.6, 106.6, 107.2, 123.7, 126.4], "iao_charge": 1.17, "iao_charge_in_the_clean_stack": 1.46}, {"atom": "Zn53", "bonds_angstrom": {"O81": 1.986, "O99": 1.998, "O196": 2.041, "Zn61": 2.826}, "bond_angles_degrees": [95.2, 95.4, 100.7, 108.2, 110.4, 143.3], "iao_charge": 1.21, "iao_charge_in_the_clean_stack": 1.45}, {"atom": "Zn61", "bonds_angstrom": {"O194": 1.974, "O250": 1.98, "O252": 2.059, "Zn52": 2.747, "Zn47": 2.822, "Zn53": 2.826}, "iao_charge": 1.16, "iao_charge_in_the_clean_stack": 1.5}], "distances_across_the_defect_angstrom": {"Zn52–Zn61": 2.75, "Zn47–Zn61": 2.82, "Zn53–Zn61": 2.83, "Zn52–Zn53": 2.92, "Zn47–Zn52": 2.95, "Zn47–Zn53": 3.07}, "new_bonds_angstrom": {"Zn47–Zn61": 2.82, "Zn52–Zn61": 2.75, "Zn53–Zn61": 2.83}, "largest_move_of_a_host_atom_angstrom": {"within 5 Å": 0.32, "beyond": 0.05}, "localised_orbitals": [{"eV": 0.65, "spin": "both", "filling": 1.0, "share_on_the_near_atoms": 0.86, "largest_shares": {"Zn61": 0.14, "Zn47": 0.13, "Zn52": 0.13, "Zn53": 0.11}}, {"eV": 5.2, "spin": "both", "filling": 0.0, "share_on_the_near_atoms": 0.44, "largest_shares": {"Zn53": 0.08, "Zn52": 0.07, "Zn61": 0.04, "Zn47": 0.04}}], "included_correction_for_periodic_images_eV": 0.0, "near_atoms_angstrom": {"Zn61": [-0.78, 0.5, 1.43], "Zn47": [-0.88, 0.62, -1.39], "Zn52": [0.0, -1.77, 0.1], "Zn53": [1.76, 0.56, 0.18], "O194": [0.33, -0.39, 2.8], "O96": [-0.95, -2.5, -1.47], "O81": [2.73, 0.06, -1.47], "O66": [-0.06, 0.09, -3.12], "O250": [-2.71, 0.07, 1.58], "O105": [1.82, -2.56, 0.07], "O252": [-0.9, 2.54, 1.67], "O99": [1.87, 2.55, 0.09], "O87": [-0.93, 2.62, -1.54], "O83": [-2.79, 0.09, -1.54], "Zn51": [0.03, 3.29, 0.03], "O203": [-0.96, -2.58, 1.87], "O196": [2.79, -0.07, 1.83]}}, "change of HSE06's formation energy in a cell of twice the area, eV": 0.0, "higher_forms_without_the_electronic_search": {"HSE06": [{"eV_higher": 0.07, "net_spin_moment_mu_B": 0, "new_bonds_angstrom": {"Zn47–Zn52": 2.75, "Zn47–Zn53": 2.86, "Zn52–Zn53": 2.65, "Zn61–O206": 2.17, "Al150–O224": 1.86}, "broken_bonds_angstrom": {"Al150–O250": 3.11, "Al176–O207": 2.77}}], "r²SCAN": [{"eV_higher": 0.06, "net_spin_moment_mu_B": 0, "new_bonds_angstrom": {"Zn47–Zn52": 2.69, "Zn47–Zn53": 2.81, "Zn52–Zn53": 2.6, "Zn61–O206": 2.16, "Al150–O224": 1.86}, "broken_bonds_angstrom": {"Al150–O250": 3.15, "Al176–O207": 2.8}}]}}], "to_add_to_HSE06's_formation_energies_eV": {"with O from ZnO that is in equilibrium with the element Zn": -3.1}, "agreement_of_the_functionals": {"formation_energies_of_one_sign": "2 of 3"}, "run_times": ["r²SCAN relaxation in our DFT code (253 atoms): 73 s on 16 vCPUs (AMD EPYC).", "search of the defect's forms with the learned potential PET-MAD, 2 runs (252 atoms): 242 to 311 s each on 16 vCPUs (AMD EPYC).", "r²SCAN single point with a search for lower states in our DFT code (253 atoms): 106 s on 16 vCPUs (AMD EPYC).", "r²SCAN rough single points on the proposed forms in our DFT code, 7 runs (252 atoms): 27 to 421 s each on 16 vCPUs (AMD EPYC 9755, Intel Xeon, Intel Xeon 6975P-C).", "r²SCAN relaxation in our DFT code, 26 runs (252 to 253 atoms): 9 to 19 s each on one H100.", "relaxations with a learned potential, and not DFT, 6 runs (252 atoms): 8 to 30 s each on one shared H100.", "r²SCAN single point with a search for lower states in our DFT code, 3 runs (252 atoms): 11 to 13 s each on one H100.", "HSE06 relaxation in our DFT code (253 atoms): 286 s on 16 vCPUs (AMD EPYC).", "HSE06 single point with a search for lower states in our DFT code (253 atoms): 45 s on one H200.", "HSE06 relaxation in our DFT code, 7 runs (252 to 505 atoms): 15 to 70 s each on one H100.", "HSE06 single point with a search for lower states in our DFT code, 6 runs (252 atoms): 33 to 49 s each on one H100.", "HISS single point with a search for lower states in our DFT code, 3 runs (252 atoms): 45 to 47 s each on one H100.", "HISS single point with a search for lower states in our DFT code (253 atoms): 56 s on one H200.", "TASK single point with a search for lower states in our DFT code, 3 runs (252 atoms): 11 to 13 s each on one H100.", "TASK single point with a search for lower states in our DFT code (253 atoms): 144 s on 16 vCPUs (AMD EPYC).", "HSE06 relaxation in our DFT code (506 atoms): 1,159 s on 60 vCPUs (Intel Xeon)."]}